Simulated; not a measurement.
{"material": "ZrO2 with Ba on 6.25% of the cation sites and compensating vacancies on 3.12% of the O sites, as a (111) film at 0% biaxial strain", "wanted": "its permittivity, stiffness and piezoelectric constants", "series": ["ZrO2 with n Ba on cation sites and n anion vacancies, in a cell of 32 formula units, as a (111) film at 0% strain: the number n changes", "Fluorite oxides with 2 Ba on cation sites and 2 anion vacancies, in a cell of 32 formula units, as a (111) film at 0% strain: the host changes", "ZrO2 with 2 X on cation sites and 2 anion vacancies, in a cell of 32 formula units, as a (111) film at 0% strain: the element X changes", "ZrO2 with 2 Ba on cation sites and 2 anion vacancies, in a cell of 32 formula units, as a (111) film: the strain changes"], "method": "Plane-wave PAW DFT in our DFT code, at 0 K, in a neutral periodic cell of 32 formula units, Zr30Ba2O62, with a smooth cutoff centred at 570 eV (510 in HSE06). Structures were searched with the learned potential PET-MAD, and relaxed on the forces of r²SCAN+rVV10. The cations are in one fixed quasi-random arrangement. Vacancies and guest anions are on the lowest sites that a search of each stress-free phase found. The search for the tetragonal phase leans against forms in which Hf and Zr lose their eighth bond, so such a form can lie lower. The film is a bulk cell with no surfaces, whose plane is held at this strain from the same composition's stress-free polar phase (positive is tensile). It can stretch and shear out of that plane. The other phases are clamped to that plane, each in the lowest of the orientations that fit it best. One that wasn't found may last in an orientation that fits less well. Values in r²SCAN, PBEsol and LDA are each relaxed again in that functional, on its own lattice. Gaps are between the last filled and the first empty level on four k-points that include Γ, after a search for lower electronic states, and HSE06's are on the r²SCAN+rVV10 structures. Optical permittivities and Born charges are by perturbation theory, on k-points that our DFT code refines. The ions' harmonic response, the stiffness and the Berry phases are by finite differences on the k-point (¼, ¼, ¼).", "definitions": "Permittivities are relative and at fixed strain, stiffnesses are at fixed field, and piezoelectric constants are the proper ones. All are those of one domain, with no part from moving walls, hopping defects or a change of phase. Axes 1, 2 and 3 are x, y and z, which lie along or near each cell's a, b and c. In the polar phase a is the long axis, and c points along the polarisation as counted from the fluorite structure. The tetragonal phase has a cell like the fluorite's, and its fourfold axis is that of its largest shift, which is usually a. d33f is along the normal of the film, with the plane across it clamped. A mean is a third of the trace. Stiffnesses are the slopes of the stress in the strained state, and C13 is that of σ3. The effective polar frequency is that at which one vibration with all the Born charges' strength would give the ions' part of the permittivity. The shifts are means along axis 3, for a field or a strain along it, and linearity is tested only there. Coordinations are Hoppe's effective ones.", "known_errors": ["Mean errors of r²SCAN+rVV10 against measurements at room temperature, with marks that were set beforehand: monoclinic and polar fluorites' static permittivity, 17% on 4 values (mark 25%); bulk yttria-stabilised zirconia's static permittivity, 21% on 4 values (mark 20%) and 44% on 1 change with doping, which misses; doped tetragonal and cubic films' static permittivity, 41% on 6 values (mark 25%), which misses; yttria-stabilised zirconia's optical permittivity, 9% on 1 value (mark 10%).", "For HfO2 and its alloys alone, the sizes were off by these amounts: static permittivity −31 to +145% (8 values).", "For ZrO2 and its alloys alone, the sizes were off by these amounts: static permittivity −11 to +27% (6 values); optical permittivity +9% (1 value).", "Laboratories differ by up to about half on these permittivities. Stiffnesses, piezoelectric constants, strained films and uncompensated vacancies weren't checked against measurements.", "Against denser k-meshes, in one or two doped cells, the semilocal permittivities, stiffnesses and e33 moved by 0.2% at most, and the shears' e by under 2%, but the one k-point splits tetragonal HfO2's two equal principal values by up to 6%.", "In 16 polar cells VASP, along our DFT code's patterns of shifts, differed on average by 2.9% in the ions' part of ε33, 3.7% in e33 and 0.6% in C33.", "In 3 doped hafnias, the standard deviation between two or three quasi-random arrangements was 0 to 2% in the monoclinic phase's mean static permittivity, 1 to 5% in the polar one's, 18 to 39% in the tetragonal one's and 7 to 43% in e33.", "In 5 doped zirconias, the standard deviation between two or three quasi-random arrangements was 0 to 1% in the monoclinic phase's mean static permittivity, 1 to 10% in the polar one's, 2 to 7% in the tetragonal one's and 3 to 32% in e33."], "doubts": ["Some of these results are doubtful; see the notes after them."], "phases": {"polar orthorhombic (Pca2₁)": {"mean_static_permittivity": {"r²SCAN+rVV10": 25.8, "r²SCAN": 27.1, "PBEsol": 27.4, "LDA": 25.3}, "static_permittivity_normal_to_the_film": {"r²SCAN+rVV10": 26.7, "r²SCAN": 28.2, "PBEsol": 28.6, "LDA": 26.3}, "static_permittivity_11_22_33": {"r²SCAN+rVV10": [22.7, 25.6, 29.0], "r²SCAN": [23.8, 26.9, 30.5], "PBEsol": [24.2, 27.6, 30.2], "LDA": [22.2, 25.5, 28.1]}, "mean_optical_permittivity": {"r²SCAN+rVV10": 4.98, "r²SCAN": 4.95, "PBEsol": 5.43, "LDA": 5.43}, "e33_C_per_m2": {"r²SCAN+rVV10": -1.75, "r²SCAN": -1.57, "PBEsol": -1.7, "LDA": -1.99}, "e31_C_per_m2": {"r²SCAN+rVV10": -1.6, "r²SCAN": -1.88, "PBEsol": -1.5, "LDA": -1.13}, "e32_C_per_m2": {"r²SCAN+rVV10": -2.32, "r²SCAN": -2.38, "PBEsol": -2.25, "LDA": -2.18}, "e15_C_per_m2": {"r²SCAN+rVV10": -0.33, "r²SCAN": -0.46, "PBEsol": -0.35, "LDA": -0.2}, "e24_C_per_m2": {"r²SCAN+rVV10": 0.52, "r²SCAN": 0.5, "PBEsol": 0.55, "LDA": 0.56}, "d33f_pm_per_V": {"r²SCAN+rVV10": -5.0, "r²SCAN": -6.15, "PBEsol": -5.37, "LDA": -4.26}, "C11_C22_C33_GPa": {"r²SCAN+rVV10": [336, 309, 322], "r²SCAN": [313, 309, 326], "PBEsol": [323, 301, 313], "LDA": [358, 315, 320]}, "C23_C13_C12_GPa": {"r²SCAN+rVV10": [102, 99, 122], "r²SCAN": [101, 91, 111], "PBEsol": [100, 99, 121], "LDA": [105, 115, 141]}, "C44_C55_C66_GPa": {"r²SCAN+rVV10": [82, 76, 99], "r²SCAN": [80, 68, 91], "PBEsol": [77, 70, 92], "LDA": [82, 80, 102]}, "gap_eV": {"r²SCAN+rVV10": 4.15, "r²SCAN": 4.18, "PBEsol": 3.64, "LDA": 3.62, "HSE06": 5.21}, "lattice_constants_A": {"r²SCAN+rVV10": [5.317, 5.053, 5.141], "r²SCAN": [5.332, 5.07, 5.159], "PBEsol": [5.3, 5.047, 5.129], "LDA": [5.256, 5.008, 5.084]}, "what_explains_them_in_r²SCAN+rVV10": {"volume_per_cation_site_A3": 34.53, "density_g_per_cm3": 6.017, "by_element": {"Ba": {"coordination": 6.8, "bond_A": 2.611, "bader_charge_e": 1.54, "mean_born_charge_e": 2.85, "shift_against_O_pm_per_MV_per_cm": 0.59, "shift_against_O_pm_per_percent_of_strain": -1.78}, "Zr": {"coordination": 6.5, "bond_A": 2.139, "bader_charge_e": 2.68, "mean_born_charge_e": 5.33, "shift_against_O_pm_per_MV_per_cm": 1.06, "shift_against_O_pm_per_percent_of_strain": -1.27}, "O": {"coordination": 3.2, "bond_A": 2.14, "bader_charge_e": -1.34, "mean_born_charge_e": -2.67}}, "mean_stress_in_the_plane_GPa": -0.2, "anions'_mean_polar_shift_A": 0.297, "vacancies'_and_guest_anions'_sites": [{"what": "anion vacancy", "bonded_sites": ["Ba", "Zr", "Zr"], "nearest_dopant_A": 2.0, "nearest_vacancy_A": 7.0}, {"what": "anion vacancy", "bonded_sites": ["Ba", "Zr", "Zr"], "nearest_dopant_A": 2.0, "nearest_vacancy_A": 7.0}], "effective_polar_frequency_per_cm": 292, "ions'_part_of_the_permittivity_33": {"linear": 24.1, "between fields of ±1 MV/cm": 24.2}, "with_the_ions_clamped": {"e33_C_per_m2": 0.56, "C33_GPa": 391}, "ions'_part_of_e33_C_per_m2": {"linear": -2.3, "between strains of ±0.5%": -2.31}}}, "tetragonal (P4₂/nmc)": {"orientation": "It has its fourfold axis at about 55° to the film's normal.", "mean_static_permittivity": {"r²SCAN+rVV10": 34.2, "r²SCAN": 41.7, "PBEsol": 38.2, "LDA": 34.2}, "static_permittivity_normal_to_the_film": {"r²SCAN+rVV10": 29.3, "r²SCAN": 30.7, "PBEsol": 30.4, "LDA": 28.5}, "static_permittivity's_principal_values": {"r²SCAN+rVV10": [25.2, 31.9, 45.5], "r²SCAN": [26.3, 33.8, 65.1], "PBEsol": [27.6, 33.9, 53.0], "LDA": [25.3, 31.2, 46.0]}, "mean_optical_permittivity": {"r²SCAN+rVV10": 5.02, "r²SCAN": 4.99, "PBEsol": 5.48, "LDA": 5.47}, "gap_eV": {"r²SCAN+rVV10": 4.08, "r²SCAN": 4.09, "PBEsol": 3.6, "LDA": 3.6, "HSE06": 5.21}, "lattice_constants_A": {"r²SCAN+rVV10": [5.149, 5.122, 5.2], "r²SCAN": [5.16, 5.135, 5.221], "PBEsol": [5.137, 5.108, 5.184], "LDA": [5.097, 5.07, 5.136]}, "share_of_Hf_and_Zr_with_eight_bonds_of_those_that_vacancies_allow": {"r²SCAN+rVV10": 0.44, "r²SCAN": 0.4, "PBEsol": 0.4, "LDA": 0.49}, "what_explains_them_in_r²SCAN+rVV10": {"angles_deg": [88.6, 91.2, 91.2], "volume_per_cation_site_A3": 34.26, "density_g_per_cm3": 6.064, "by_element": {"Ba": {"coordination": 8.1, "bond_A": 2.634, "bader_charge_e": 1.54, "mean_born_charge_e": 2.79, "shift_against_O_pm_per_MV_per_cm": 0.66}, "Zr": {"coordination": 6.7, "bond_A": 2.153, "bader_charge_e": 2.69, "mean_born_charge_e": 5.41, "shift_against_O_pm_per_MV_per_cm": 0.79}, "O": {"coordination": 3.3, "bond_A": 2.157, "bader_charge_e": -1.35, "mean_born_charge_e": -2.71}}, "mean_stress_in_the_plane_GPa": -0.7, "anions'_mean_tetragonal_shift_along_a_b_c_A": [0.05, 0.02, 0.2], "vacancies'_and_guest_anions'_sites": [{"what": "anion vacancy", "bonded_sites": ["Ba", "Zr", "Zr", "Zr"], "nearest_dopant_A": 2.1, "nearest_vacancy_A": 5.7}, {"what": "anion vacancy", "bonded_sites": ["Zr", "Zr", "Zr", "Zr"], "nearest_dopant_A": 4.4, "nearest_vacancy_A": 5.7}], "effective_polar_frequency_per_cm": 248, "ions'_part_of_the_permittivity_33": {"linear": 20.6, "between fields of ±1 MV/cm": 20.7}}}, "monoclinic (P2₁/c)": {"orientation": "It has its long axis (when stress-free) at about 55° to the film's normal, its twofold axis at about 55° to the film's normal and the normal within its obtuse angle.", "mean_static_permittivity": {"r²SCAN+rVV10": 22.3, "r²SCAN": 22.5, "PBEsol": 22.8, "LDA": 21.6}, "static_permittivity_normal_to_the_film": {"r²SCAN+rVV10": 24.7, "r²SCAN": 25.1, "PBEsol": 25.1, "LDA": 23.3}, "static_permittivity's_principal_values": {"r²SCAN+rVV10": [20.1, 21.4, 25.3], "r²SCAN": [20.1, 22.1, 25.4], "PBEsol": [20.8, 22.4, 25.3], "LDA": [20.2, 20.8, 23.6]}, "mean_optical_permittivity": {"r²SCAN+rVV10": 5.01, "r²SCAN": 4.98, "PBEsol": 5.46, "LDA": 5.46}, "gap_eV": {"r²SCAN+rVV10": 4.29, "r²SCAN": 4.3, "PBEsol": 3.75, "LDA": 3.74, "HSE06": 5.33}, "lattice_constants_A": {"r²SCAN+rVV10": [5.133, 5.318, 4.956], "r²SCAN": [5.155, 5.333, 4.968], "PBEsol": [5.12, 5.311, 4.941], "LDA": [5.068, 5.271, 4.906]}, "what_explains_them_in_r²SCAN+rVV10": {"angles_deg": [89.1, 94.3, 89.1], "volume_per_cation_site_A3": 33.73, "density_g_per_cm3": 6.16, "by_element": {"Ba": {"coordination": 6.5, "bond_A": 2.605, "bader_charge_e": 1.53, "mean_born_charge_e": 2.9, "shift_against_O_pm_per_MV_per_cm": 0.68}, "Zr": {"coordination": 6.4, "bond_A": 2.125, "bader_charge_e": 2.66, "mean_born_charge_e": 5.29, "shift_against_O_pm_per_MV_per_cm": 0.58}, "O": {"coordination": 3.2, "bond_A": 2.124, "bader_charge_e": -1.34, "mean_born_charge_e": -2.65}}, "mean_stress_in_the_plane_GPa": -6.7, "vacancies'_and_guest_anions'_sites": [{"what": "anion vacancy", "bonded_sites": ["Ba", "Zr", "Zr"], "nearest_dopant_A": 2.0, "nearest_vacancy_A": 7.2}, {"what": "anion vacancy", "bonded_sites": ["Ba", "Zr", "Zr"], "nearest_dopant_A": 2.1, "nearest_vacancy_A": 7.2}], "effective_polar_frequency_per_cm": 323, "ions'_part_of_the_permittivity_33": {"linear": 16.5, "between fields of ±1 MV/cm": 16.5}}}}, "r²SCAN+rVV10_structure_of_the_polar_phase": {"cell_A": [[10.634, -0.005, -0.006], [0.003, 10.107, -0.006], [0.003, -0.005, 10.281]], "fractional_positions": {"Ba": "0.0076 0.0330 0.0078; 0.7435 0.5291 0.7601", "Zr": "0.9807 0.9873 0.5040; 0.0195 0.7556 0.7535; 0.0192 0.7531 0.2484; 0.9889 0.4790 0.9984; 0.9810 0.4917 0.5004; 0.0099 0.2595 0.7399; 0.0104 0.2661 0.2704; 0.7670 0.9800 0.7443; 0.7645 0.9929 0.2546; 0.7456 0.7662 0.0205; 0.7341 0.7605 0.4906; 0.7673 0.4889 0.2495; 0.7305 0.2529 0.9995; 0.7304 0.2566 0.5024; 0.4874 0.9841 0.9954; 0.4811 0.9901 0.4963; 0.4980 0.7636 0.7381; 0.5145 0.7549 0.2469; 0.4910 0.4890 0.0040; 0.4851 0.4848 0.5009; 0.5156 0.2516 0.7474; 0.5157 0.2556 0.2502; 0.2583 0.9878 0.7527; 0.2649 0.9863 0.2522; 0.2378 0.7521 0.9993; 0.2298 0.7558 0.4988; 0.2645 0.4874 0.7430; 0.2669 0.4883 0.2475; 0.2544 0.2627 0.9868; 0.2348 0.2535 0.4962", "O": "0.8549 0.8342 0.8670; 0.8805 0.8410 0.6225; 0.8685 0.8552 0.3759; 0.8795 0.8439 0.1350; 0.9615 0.5844 0.8267; 0.8195 0.5907 0.5297; 0.9394 0.5791 0.3045; 0.8145 0.5792 0.0528; 0.8839 0.3205 0.8874; 0.8823 0.3525 0.6204; 0.8646 0.3520 0.3780; 0.8868 0.3476 0.1317; 0.9341 0.0762 0.7650; 0.8057 0.0762 0.5486; 0.9369 0.0866 0.3066; 0.7933 0.0894 0.0797; 0.6139 0.8603 0.8754; 0.6272 0.8880 0.6252; 0.6119 0.8902 0.3743; 0.6318 0.8958 0.1280; 0.5749 0.6508 0.5770; 0.6858 0.6626 0.3063; 0.5739 0.6557 0.0686; 0.6050 0.3696 0.8851; 0.6203 0.3800 0.6191; 0.6179 0.3946 0.3735; 0.6360 0.3889 0.1274; 0.6771 0.1386 0.8250; 0.5649 0.1486 0.5729; 0.6776 0.1585 0.3226; 0.5502 0.1545 0.0727; 0.3658 0.8553 0.8720; 0.3756 0.8579 0.6206; 0.3648 0.8497 0.3726; 0.3898 0.8559 0.1203; 0.4662 0.5890 0.8218; 0.3255 0.5936 0.5735; 0.4337 0.5851 0.3168; 0.3214 0.5840 0.0702; 0.3699 0.3623 0.8677; 0.3805 0.3503 0.6214; 0.3654 0.3536 0.3714; 0.3866 0.3533 0.1223; 0.4229 0.0915 0.8262; 0.3124 0.0889 0.5723; 0.4290 0.0893 0.3226; 0.2918 0.0843 0.0676; 0.1254 0.8787 0.8713; 0.1298 0.8941 0.6236; 0.1145 0.8904 0.3776; 0.1473 0.8703 0.1357; 0.2022 0.6560 0.8166; 0.0710 0.6538 0.5738; 0.1858 0.6519 0.3262; 0.0777 0.6392 0.0766; 0.1268 0.3909 0.8744; 0.1351 0.3894 0.6243; 0.1189 0.3975 0.3758; 0.1318 0.3515 0.1208; 0.1716 0.1514 0.8287; 0.0626 0.1644 0.5492; 0.1801 0.1558 0.3133"}}, "notes_on_the_results": {"doubts": ["In every method the tetragonal cell has distorted with the cell's own period, and only 40 to 49% of the Hf and Zr that could have eight bonds keep them. That can halve its permittivity.", "In every method the monoclinic cell lies 26 to 28% of the way from the pure phase to the polar phase, so its permittivity can be far from an undistorted one's."]}, "run_times": ["one phase's search with PET-MAD, and its r²SCAN+rVV10 relaxations in our DFT code, 3 runs (94 atoms): 1,095 to 1,394 s each on 4 vCPUs (AMD EPYC).", "one phase's search with PET-MAD, and its r²SCAN+rVV10 relaxations in our DFT code, 3 runs (94 atoms): 1,840 to 4,560 s each on 8 vCPUs (AMD EPYC).", "one phase's r²SCAN+rVV10 relaxations in our DFT code as a clamped film, with starts and steps from PET-MAD, 3 runs (94 atoms): 302 to 790 s each on 8 vCPUs (Intel Xeon).", "r²SCAN+rVV10 relaxations and responses to fields and strains, for 3 phases, in our DFT code (94 atoms): 4,121 s on 16 vCPUs (Intel Xeon).", "the phases relaxed again in r²SCAN, in our DFT code, with steps from PET-MAD (94 atoms): 317 s on 8 vCPUs (Intel Xeon).", "r²SCAN relaxations and responses to fields and strains, for 3 phases, in our DFT code (94 atoms): 1,950 s on 16 vCPUs (Intel Xeon).", "the phases relaxed again in PBEsol, in our DFT code, with steps from PET-MAD (94 atoms): 348 s on 8 vCPUs (Intel Xeon).", "PBEsol relaxations and responses to fields and strains, for 3 phases, in our DFT code (94 atoms): 1,538 s on 16 vCPUs (Intel Xeon).", "the phases relaxed again in LDA, in our DFT code, with steps from PET-MAD (94 atoms): 598 s on 8 vCPUs (Intel Xeon).", "LDA relaxations and responses to fields and strains, for 3 phases, in our DFT code (94 atoms): 916 s on 16 vCPUs (Intel Xeon).", "HSE06 single points in our DFT code, with a search for lower electronic states (94 atoms): 23 s on one H100."]}